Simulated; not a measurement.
{"formula": "Mn7Fe3", "space_group": "P2_1", "property": "relaxed structure and formation energy", "method": {"name": "r²SCAN", "program": "dft", "known_error": "On magnetic metals in our tests, it missed measured formation enthalpies by 0.08 eV per atom and volumes by 2% on average. Its competing phases and elements may have used any of our builds. Put on one zero, their energies agreed within 0.13 meV per atom in nine of ten, but about one magnetic run in fifty ended in another state."}, "notes": ["A learned potential took the relaxation's first steps, and DFT finished it. No distortion of lower symmetry was looked for, except any that an order of spins or orbitals brings, so the crystal may be unstable against one.", "The hull is built from a list of measured and predicted phases of these elements, in the same method. Most of those were relaxed by a learned potential and then loosely by DFT, which in a few left the potential's cell as it was.", "In our tests the cohesive energies of 22 transition metals missed by 0.4 eV per atom on average, and a compound carries its elements' errors in proportion.", "The states at the Fermi level are averaged over about 0.1 eV.", "A label such as Mn1 counts that element's sites, in the structure's order.", "The formation energy is relative to antiferromagnetic δ-Mn (lower in r²SCAN than its usual form) and ferromagnetic bcc Fe.", "Our list of phases has no other structure of this formula, so none was compared.", "The relaxed crystal is itself among the listed phases, one from the Materials Project.", "r²SCAN puts the magnetic metals Cr, Fe and Co too low in energy beside many of their compounds, so one that has been made can seem unstable, most of all where that element is among its competing phases. In our tests, the formation energies of CoSb, Co₂P, Zr₂Co, HfCo₂, FeGe, FeSi and Cr₃Si lay about 0.1 to 0.2 eV per atom above measured ones, but those of Pt's alloys with Cr or Fe (CrPt₃, FePt, FePt₃ and Fe₃Pt) lay about as far below.", "r²SCAN can give a metal moments that are too large, or that the real one lacks, and can choose the wrong order.", "r²SCAN's large moments on Mn made several metals' volumes over 5% too large in our tests."], "caution": "Some of these results are doubtful; see the notes after them.", "values": {"formation_energy_eV_per_atom": 0.094, "energy_above_hull_meV_per_atom": 94, "cohesive_energy_eV_per_atom": 3.57, "band_gap_eV": 0.0, "states_at_fermi_level_per_eV_per_atom": 0.71, "unenhanced_sommerfeld_coefficient_mJ_per_K2_per_mol_of_atoms": 1.68, "density_g_per_cm3": 6.8, "volume_Å3_per_atom": 13.47, "magnetic_order": "ferrimagnetic", "kind_of_order_is_decided_in_this_method": false, "net_moment_μB_per_formula_unit": 10.54, "dimensions_of_bonding": 3, "is_polar": true, "nearest_neighbours_Å": {"Mn–Fe": 2.36, "Fe–Fe": 2.38, "Mn–Mn": 2.63}, "neighbours": {"Mn1": "5 Fe at 2.61 to 2.79 Å and 7 Mn at 2.65 to 2.77 Å", "Mn2 and Mn4": "4 Fe at 2.61 to 2.74 Å and 9 Mn (8 at 2.63 to 2.81 and 1 at 3.20 to 3.27 Å)", "Mn3": "3 Fe (1 at 2.36, 1 at 2.38 and 1 at 2.49 Å) and 9 Mn at 2.63 to 2.81 Å [distorted icosahedron]", "Mn5 and Mn6": "5 Fe at 2.59 to 2.80 Å and 8 Mn (7 at 2.64 to 2.78 and 1 at 3.20 to 3.27 Å)", "Mn7": "8 Mn at 2.64 to 2.79 Å and 4 Fe at 2.64 to 2.72 Å", "Fe1": "11 Mn at 2.36 to 2.80 Å and 1 Fe at 2.45 Å [distorted icosahedron]", "Fe2": "3 Fe (1 at 2.38, 1 at 2.39 and 1 at 2.45 Å) and 9 Mn at 2.61 to 2.75 Å [icosahedron]", "Fe3": "2 Fe at 2.38 and 2.39 Å and 10 Mn at 2.49 to 2.74 Å [icosahedron]"}, "lowest_mixture_of_other_formulas": [{"formula": "Mn", "share_of_atoms": 0.7}, {"formula": "Fe", "share_of_atoms": 0.3}], "energy_above_that_mixture_meV_per_atom": 94}, "structure": {"cell": {"a": 6.507, "b": 6.4, "c": 6.471, "beta": 90.65}, "sites": [["Mn", "2a", 0.0509, 0, 0.0388], ["Mn", "2a", 0.1386, 0.3269, 0.2901], ["Mn", "2a", 0.1781, 0.9374, 0.4391], ["Mn", "2a", 0.203, 0.5748, 0.6286], ["Mn", "2a", 0.2936, 0.6761, 0.117], ["Mn", "2a", 0.3872, 0.9227, 0.7928], ["Mn", "2a", 0.4507, 0.2496, 0.5529], ["Fe", "2a", 0.0622, 0.1892, 0.6824], ["Fe", "2a", 0.3207, 0.312, 0.9333], ["Fe", "2a", 0.4343, 0.0612, 0.1834]], "relaxed_in": "r²SCAN", "before_relaxation": {"source": "a calculated one from the Alexandria database", "space_group": "P2_1", "cell": {"a": 6.036, "b": 6.059, "c": 6.038, "beta": 90.18}, "sites": [["Mn", "2a", 0.0495, 0, 0.0483], ["Mn", "2a", 0.1287, 0.3261, 0.297], ["Mn", "2a", 0.1914, 0.9341, 0.4413], ["Mn", "2a", 0.2025, 0.5738, 0.6292], ["Mn", "2a", 0.299, 0.6757, 0.1193], ["Mn", "2a", 0.3774, 0.9259, 0.7991], ["Mn", "2a", 0.4502, 0.2509, 0.5517], ["Fe", "2a", 0.0582, 0.1838, 0.6897], ["Fe", "2a", 0.3073, 0.3142, 0.9393], ["Fe", "2a", 0.4391, 0.0632, 0.1947]]}}, "notes_on_the_results": {"notes": ["The magnetic order is undecided, since the lowest states are too close to rank with confidence."]}, "run_times": {"relaxation_and_ground_state": ["The learned potential PET-OMat, first guess at the structure, which DFT may not use (20 atoms): 7 s on 4 vCPUs (AMD EPYC).", "r²SCAN single point (20 atoms, 48 k-points, spin-polarised): 4.6 min on 16 vCPUs (AMD EPYC).", "r²SCAN single point (20 atoms, 128 k-points, spin-polarised, light settings): 4.1 min on 32 vCPUs (AMD EPYC).", "r²SCAN relaxation, 9 runs (spin-polarised): from 53 s (20 atoms, 128 k-points, 4 steps) to 4.0 min (40 atoms, 64 k-points, 8 steps) on 16 vCPUs (AMD EPYC), summing to 21 min.", "r²SCAN single point, 70 runs (spin-polarised): from 21 s to 5.0 min (both of those: 20 atoms, 128 k-points, light settings) on 16 vCPUs (AMD EPYC), summing to 79 min.", "r²SCAN single point, with its SCF unconverged (20 atoms, 128 k-points, spin-polarised, light settings): 6.6 min on 16 vCPUs (AMD EPYC).", "r²SCAN single point with band energies, 2 runs (20 atoms, 320 k-points, bands at 120 k-points, spin-polarised): 1.8 to 2.0 min each on 16 vCPUs (AMD EPYC).", "Together these used 33 vCPU-hours."]}}